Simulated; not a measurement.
{"formula": "Fe4Co", "space_group": "R-3m", "property": "magnetic ground state among collinear orders", "method": {"name": "r²SCAN", "program": "dft", "known_error": "On metals of V to Ni other than oxides and halides in our tests, it told rightly whether a magnet has a net moment or is an antiferromagnet in 82 of 96, made strong magnets' net moments 14% too large on average, and gave moments to 13 of 22 that have no magnetic order. Its competing phases and elements may have used any of our builds. Put on one zero, their energies agreed within 0.13 meV per atom in nine of ten, but about one magnetic run in fifty ended in another state."}, "notes": ["The moments are spins alone, and a site's is that within a sphere whose radius is about 0.4 of its atom's shortest bond.", "A label such as Fe1 counts that element's sites, in the structure's order.", "Moments that are too large can reverse the polarisation's sign, as they do in iron.", "r²SCAN puts the magnetic metals Cr, Fe and Co too low in energy beside many of their compounds, so one that has been made can seem unstable, most of all where that element is among its competing phases.", "In our tests r²SCAN made most magnetic metals' net moments too large, a few by over half. A weak moment can be several times too large, and even a large one may not be real."], "caution": "Some of these results are doubtful; see the notes after them.", "structure": {"cell": {"a": 4.012, "c": 12.409}, "sites": [["Fe", "6c", 0, 0, 0.1968], ["Fe", "6c", 0, 0, 0.3986], ["Co", "3a", 0, 0, 0]], "relaxed_in": "r²SCAN", "starting_structure": "a calculated one from the Alexandria database"}, "values": {"magnetic_order": "ferromagnetic", "kind_of_order_is_decided_in_this_method": true, "net_moment_μB_per_formula_unit": 12.39, "magnetisation_T": 2.5, "site_moments_μB": {"Fe1": 2.7, "Fe2": 2.89, "Co": 1.93}, "spin_polarisation_at_fermi_level_percent": -26, "list_of_orders": [{"order": "parallel spins", "energy_meV_per_magnetic_atom": 0}, {"order": "spins opposed in 1/3 of the Fe1–Fe1 pairs at 2.43 Å, none of the Co–Fe1 pairs at 2.44 Å and 1/3 of the Fe1–Fe2 pairs at 2.48 Å", "energy_meV_per_magnetic_atom": 230}, {"order": "spins opposed in none of the Fe1–Fe1 pairs at 2.43 Å, half of the Co–Fe1 pairs at 2.44 Å and none of the Fe1–Fe2 pairs at 2.48 Å", "energy_meV_per_magnetic_atom": 250}, {"order": "spins opposed in all of the Fe1–Fe1 pairs at 2.43 Å, all of the Co–Fe1 pairs at 2.44 Å and none of the Fe1–Fe2 pairs at 2.48 Å", "energy_meV_per_magnetic_atom": 272}, {"order": "Co opposed to Fe (spins opposed in none of the Fe1–Fe1 pairs at 2.43 Å, all of the Co–Fe1 pairs at 2.44 Å and none of the Fe1–Fe2 pairs at 2.48 Å) (1.4 μB on Co)", "energy_meV_per_magnetic_atom": 333}]}, "ground_state": {"method": "r²SCAN", "program": "dft", "energy_above_hull_meV_per_atom": 7}, "notes_on_the_results": {"notes": ["By their coarse meshes of k-points, the list's energies can be several meV off.", "The polarisation is averaged over about 0.1 eV, and is negative since it favours the minority spin.", "The crystal lies 7 meV per atom above another structure of this formula, one from Alexandria in space group I4/mmm.", "This is the lowest state found from 20 collinear starts. The list's distances and energies, per Fe or Co atom, are from rougher runs with fewer k-points, on the structure relaxed from parallel spins. With the two compared states relaxed and with the full k-points, the best other state of short period (spins opposed in none of the Fe1–Fe1 pairs at 2.43 Å, half of Co–Fe1 at 2.44 Å and none of Fe1–Fe2 at 2.48 Å) lies 239 meV per Fe or Co atom higher. An order that turns over less often, as with two layers up and two down, or unevenly, as with one spin in four, lies closer to parallel spins, at +213 meV per Fe or Co atom with the full k-points, but isn't counted as the best other state. The list leaves out further states, from +302 up."]}}